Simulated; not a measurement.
{"formula": "Nb3AlC2", "space_group": "P6_3/mmc", "property": "vacancy", "of": {"defect": "Nb vacancy", "site": ["Nb", "4f", "1/3", "2/3", 0.1335], "charge": 0}, "method": {"name": "r²SCAN supercell, relaxed in a fixed cell", "program": "dft", "known_error": "In 25 pure metals the vacancy's energy was 0.3 eV from the measured one on average and up to 1.1 eV off; no alloy or metallic compound was checked, and of magnetic compounds only two oxides, whose O vacancies were 0.3 and 0.9 eV too high."}, "notes": ["It is in a supercell of 108 atoms that repeats every 9.3 Å.", "In the compound the chemical potential of Nb is at most its element's, and wherever it is lower, the vacancy costs less by as much.", "An element's sites are numbered in the order in which the structure lists them."], "structure": {"cell": {"a": 3.113, "c": 19.222}, "sites": [["Nb", "2a", 0, 0, 0], ["Nb", "4f", "1/3", "2/3", 0.1335], ["Al", "2b", 0, 0, 0.25], ["C", "4f", "1/3", "2/3", 0.5688]], "relaxed_in": "r²SCAN", "starting_structure": "a calculated one from the Materials Project"}, "values": {"formation_energy_with_its_atom_put_in_its_element_eV": 4.1, "the_same_with_no_atom_moved_eV": 4.61, "element_as": "bcc Nb (space group Im-3m)", "change_of_net_moment_muB": 0.0}, "ground_state": {"method": "r²SCAN", "program": "dft", "energy_above_hull_meV_per_atom": 0, "magnetic_order": "none"}, "notes_on_the_results": {"notes": ["Of the sites that DFT relaxed, the cheapest is Nb2. The energy with no atom moved is rough, since it adds the gain by relaxing as found on the relaxation's coarser k-points.", "Relaxing moves the nearest atoms: 3 C by 0.02 Å outwards.", "The final run's finer k-points raised the vacancy's energy by 0.08 eV, which is included. A learned potential (PET-OMat) gave DFT its first guesses, and found no other low minimum by pushing the atoms around this vacancy. Two further starting structures for DFT had two opposite C inside the vacancy as a dimer, which published calculations find lowest in rock-salt carbides of Ti, Zr, Hf and V, though not of Nb or Ta (Smirnova et al., arXiv:2310.04841). Those gave no lower form. Also relaxed: Nb1 from its first guess, 0.94 eV higher (its largest move is Nb's 0.07 Å); Nb1 from a starting structure with a dimer, 6.43 eV higher (its largest move is C's 2.05 Å and its shortest new contact is C–C at 1.55 Å); Nb1 from a starting structure with a dimer, 6.53 eV higher (its largest move is C's 2.35 Å and its shortest new contact is C–C at 1.49 Å). That comparison is only on the relaxation's coarser k-points."]}, "run_times": {"this_property": ["The learned potential PET-OMat, relaxations of a supercell with a vacancy (107 atoms, 2 defect positions): 43 s on 16 vCPUs (Intel Xeon).", "r²SCAN relaxation in a fixed cell, 5 runs (18 k-points): from 42 s to 88 s (both of those: 107 atoms, 5 steps) on 16 vCPUs (Intel Xeon), summing to 5.9 min.", "r²SCAN single point, 11 runs (107 atoms): from 33 s (18 k-points) to 5.0 min (108 k-points) on 16 vCPUs (Intel Xeon), summing to 20 min.", "r²SCAN single point, 2 runs (12 atoms): 13 s (972 k-points) and 15 s (162 k-points) on 4 vCPUs.", "Together these used 7.2 vCPU-hours.", "Its runs, timed or not, include those on the perfect crystal, but not any shared ones behind its element's energy."]}}